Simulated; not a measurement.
{"formula": "DyAgSe2", "space_group": "I4_1md", "property": "elastic stiffness", "method": {"name": "r²SCAN, from the stresses under small strains with the atoms relaxed, at 0 K", "program": "our DFT code", "known_error": "In our tests of r²SCAN on semiconductors and insulators without moments, the bulk modulus was typically 6% from the measured one (167 crystals), and the shear modulus 4%, mostly too high (57)."}, "notes": ["The remaining notes are on the crystal's structure and ground state.", "A real form can lie above another if it is made at high pressure or temperature. DFT can also misrank two forms, as r²SCAN puts rutile above anatase, and hcp Co above bcc.", "Dy is calculated as trivalent, with its 4f electrons held in the core, so their moment and levels are left out. Its PAW file is pslibrary's, regenerated with an added f projector that was set by agreement with VASP.", "r²SCAN puts Cu's and Ag's filled d levels too high, so such a compound's gap is typically 0.6 to 1.1 eV too narrow, and can close."], "caution": "Some of these results are doubtful; see the notes after them.", "structure": {"cell": {"a": 5.655, "c": 12.314}, "sites": [["Ag", "4a", 0, 0, 0], ["Dy", "4a", 0, 0, 0.4644], ["Se", "4a", 0, 0, 0.2303], ["Se", "4a", 0, 0, 0.6951]], "relaxed_in": "r²SCAN", "starting_structure": "a calculated one from the Materials Project"}, "values": {"bulk_modulus_GPa": null, "shear_modulus_GPa": null, "young_modulus_GPa": null, "poisson_ratio": null, "elastically_stable": null, "elastic_constants_GPa": null, "density_g_per_cm3": 7.23}, "measured": ["Measured: density 7.29 g/cm³ (tetragonal, AgYbS2 type, X-ray)."], "ground_state": {"method": "r²SCAN", "program": "our DFT code", "energy_above_hull_meV_per_atom": 37, "magnetic_order_without_4f_moments": "none"}, "notes_on_the_results": {"notes": ["A strain of about 1% moves atoms by up to 0.57 Å, and that cell ends about 2 meV per atom below the relaxed crystal. So the crystal is unstable, or only a small barrier keeps it from a lower structure, and there are no reliable elastic constants. Atoms of the site Ag move furthest, one of them roughly along a, under the strain ε₂ = −1%, ε₅ = +1.5% (x along a and y in the plane of a and b).", "A linear fit to the stresses all the same gives, in GPa, C₁₁ = 99.2, C₁₂ = 57.4, C₁₃ = 31.0, C₃₃ = 60.4, C₄₄ = 4.6, C₆₆ = 20.7 (atoms relaxed under strains of about 1%, x along a and y in the plane of a and b). Hill's mean of those gives a bulk modulus of 52.2 GPa and a shear modulus of 12.0 GPa. These numbers may be far off, and don't count as results.", "That fit includes the lower structure's stress, so its numbers aren't this crystal's.", "The remaining notes are on the crystal's structure and ground state.", "The crystal lies 37 meV per atom above another structure of this formula, one built by analogy with a form of DyAgTe₂, in space group P-42_1m."]}, "run_times": {"this_property": ["Our DFT code, r²SCAN relaxation in a fixed cell for the elastic constants, 2 runs (8 atoms, 5×5×5 k-mesh, 9 steps): 38 to 42 s each on 16 vCPUs (AMD EPYC).", "Our DFT code, r²SCAN relaxation in a fixed cell for the elastic constants, 2 runs (8 atoms, 5×5×5 k-mesh, 4 steps): 50 to 52 s each on 4 vCPUs (Intel Xeon).", "Together these used 28 vCPU-minutes."]}}